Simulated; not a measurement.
{"formula": "La2CuSiN", "space_group": "P2_1/m", "property": "band gap", "method": {"name": "HSE06, without phonons or spin–orbit coupling", "program": "dft", "known_error": "In our tests HSE06 closed several narrow gaps, of up to 0.3 eV, and an optical one of 0.75 eV. A zero can also be false where the real crystal has a lower symmetry."}, "notes": ["The calculation keeps the crystal's symmetry, so it could miss a gap that needs orbitals or charges to order, or atoms to pair."], "structure": {"cell": {"a": 6.679, "b": 3.973, "c": 8.342, "beta": 107.62}, "sites": [["La", "2e", 0.2015, 0.25, 0.3873], ["La", "2e", 0.2152, 0.25, 0.962], ["Cu", "2e", 0.536, 0.25, 0.7515], ["Si", "2e", 0.669, 0.25, 0.302], ["N", "2e", 0.8449, 0.25, 0.835]], "relaxed_in": "r²SCAN", "starting_structure": "a calculated one from the Alexandria database"}, "values": {"band_gap_eV": 0.0}, "ground_state": {"method": "r²SCAN", "program": "dft", "energy_above_hull_meV_per_atom": 92, "band_gap_eV": 0.0, "magnetic_order": "none"}, "run_times": {"this_property": ["HSE06 single point with band energies (10 atoms, 72 k-points, bands at 10 k-points): 28 s on 16 vCPUs (AMD EPYC).", "HSE06 single point (10 atoms, 72 k-points): 21 s on 16 vCPUs (Intel Xeon).", "Together these used 13 vCPU-minutes."]}}